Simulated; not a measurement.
{"formula": "GaN", "space_group": "P6_3mc", "property": "the elastic constants, and the bulk, shear and Young's moduli, in HSE06+D3", "method": {"name": "small strains in HSE06, starting from the crystal as relaxed in HSE06+D3", "program": "dft", "run_in": "HSE06+D3", "as_run": ["The DFT code strained the relaxed crystal in HSE06+D3. Its stresses are corrected for a coarse k-mesh by runs of r²SCAN+rVV10."], "in_general": "The crystal is relaxed in HSE06, with D3 dispersion if its ground state is in HSE06+D3 or has layers, chains or molecules, and strained slightly along each independent direction, in its magnetic order. Each cell's atoms are relaxed on a coarse k-mesh, and r²SCAN's change of stress on a fine one corrects for that, except in magnetic, correlated or nearly gapless insulators. The moduli are Hill's means at 0 K. The DFT code relaxes the crystal and each strained cell's atoms, and gives the stresses. Our own scripts combine them and fit the constants."}, "notes": ["The DFT code strained the relaxed crystal in HSE06+D3. Its stresses are corrected for a coarse k-mesh by runs of r²SCAN+rVV10."], "values": {"bulk_modulus_in_HSE06+D3_in_GPa": 209, "shear_modulus_in_HSE06+D3_in_GPa": 116, "Young's_modulus_in_HSE06+D3_in_GPa": 295}, "structure": {"cell": {"a": 3.161, "c": 5.14}, "sites": [["Ga", "2b", "1/3", "2/3", 0], ["N", "2b", "1/3", "2/3", 0.3773]], "relaxed_in": "HSE06+D3", "starting_structure": "a calculated one from the Materials Project"}, "notes_on_the_results": {"notes": ["Elastic constants in GPa (atoms relaxed under strains of about 1%, x along a and y in the plane of a and b): C₁₁ = 378, C₁₂ = 144, C₁₃ = 105, C₃₃ = 414, C₄₄ = 100.", "A polycrystal, by Hill's mean: bulk modulus 209 GPa, shear modulus 116 GPa, Young's modulus 295 GPa, Poisson's ratio 0.27.", "Held at the hybrid's lattice and not its own, and with its atoms relaxed, r²SCAN+rVV10 gives a bulk modulus of 215 GPa and a shear modulus of 114 GPa."]}, "run_times": {"this_calculation": ["r²SCAN+rVV10 relaxation in a fixed cell for the elastic constants, 5 runs (4 atoms, 486 k-points, 3 steps): 10 to 23 s each on 4 vCPUs (Intel Xeon), summing to 76 s.", "HSE06+D3 relaxation in a fixed cell for the elastic constants, 4 runs (4 atoms, 144 k-points): from 6 s (1 step) to 18 s (2 steps) on 16 vCPUs (Intel Xeon), summing to 49 s.", "r²SCAN+rVV10 single point for the elastic constants, 8 runs (4 atoms): from 2 s (144 k-points) to 7 s (486 k-points) on 4 vCPUs (Intel Xeon), summing to 28 s.", "Together these used 20 vCPU-minutes."]}}